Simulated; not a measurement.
{"formula": "HfMo2", "space_group": "Fd-3m", "property": "surface energy and work function", "of": {"face": "(1 0 0)", "terminations": ["Hf, with 2 Mo at 0.94 Å beneath it as cut", "2 Mo, with Hf at 0.94 Å beneath it as cut"]}, "method": {"name": "r²SCAN on a slab", "program": "dft", "known_error": "In our r²SCAN tests, work functions were 0.2 eV too low on average and up to 0.7 (37 faces of 16 crystals), and five elements' mean surface energies within 21% of measurement; compounds' are untested."}, "notes": ["The surface stress is rough: in our test on one face of a metal, it went from 0.8 to 1.9 N/m with the mesh and the thickness.", "The cut breaks 35.1 Hf–Mo (3.13 Å), 14.0 Mo–Mo (2.67 Å) and 7.0 Hf–Hf (3.27 Å) bonds per nm², for the two new faces together.", "The slab's two sides differ, so its energy and stress are their means, and any pair of numbers is in the order of the terminations.", "The slab is bare and stoichiometric. A learned potential (PET-OMat) chose its cut and starting positions, from which r²SCAN relaxed it, with its middle held. A reconstruction may have been missed, and no other thickness was tried.", "The values leave out spin–orbit coupling."], "values": {"mean_surface_energy_J_per_m2": 3.05, "work_function_eV": [3.63, 3.66], "mean_tensile_surface_stress_averaged_over_directions_N_per_m": 2.6, "outer_atoms_move_out_from_slab_middle_A": [{"Hf": -0.27}, {"Mo": -0.13}]}, "structure": {"origin_choice": 2, "cell": {"a": 7.551}, "sites": [["Hf", "8a", 0.125, 0.125, 0.125], ["Mo", "16d", 0.5, 0.5, 0.5]], "relaxed_in": "r²SCAN", "starting_structure": "a measured one from the Crystallography Open Database", "slab": {"atoms": 24, "thickness_A": 15.1, "surface_cell": {"a": 5.34, "b": 5.34, "gamma": 90.0}}}, "ground_state": {"method": "r²SCAN", "program": "dft", "energy_above_hull_meV_per_atom": 0, "magnetic_order": "none"}, "notes_on_the_results": {"notes": ["Another cut of this face gives 2.94 J/m²."]}, "run_times": {"this_property": ["The learned potential PET-OMat, first guess at the structure, which DFT may not use (6 atoms): 14 s on 4 vCPUs (Intel Xeon).", "The learned potential PET-OMat, screening and relaxations of candidate slabs, 3 runs (at most 112 atoms): from 30 s (1 face) to 2.0 min (7 faces) on 16 vCPUs, summing to 3.1 min.", "r²SCAN relaxation in a fixed cell, 2 runs (cell with vacuum, 6 steps): 6 s (30 atoms, 28 k-points) and 7 s (60 atoms, 16 k-points) on one H100 GPU.", "r²SCAN relaxation in a fixed cell, 5 runs (cell with vacuum): from 45 s (24 atoms, 49 k-points, 6 steps) to 3.7 min (48 atoms, 28 k-points, 6 steps) on 16 vCPUs (AMD EPYC), summing to 9.1 min.", "r²SCAN single point, 5 runs: from 49 s (6 atoms, 1,815 k-points) to 6.1 min (30 atoms, 66 k-points, cell with vacuum) on 4 vCPUs, summing to 13 min.", "r²SCAN single point, 2 runs: 6 s (12 atoms, 1,044 k-points) and 6 s (60 atoms, 36 k-points, cell with vacuum) on one H100 GPU.", "r²SCAN single point, 6 runs: from 38 s (24 atoms, 121 k-points, cell with vacuum) to 3.5 min (48 atoms, 66 k-points, cell with vacuum) on 16 vCPUs (AMD EPYC), summing to 9.1 min.", "Together these used 6.6 vCPU-hours and 25 s of an H100.", "These runs were for 7 cuts of its faces together."]}}